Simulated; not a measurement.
{"formula": "AgZnAlF6", "space_group": "P-31c", "property": "large polarons", "method": {"name": "r²SCAN, by Fröhlich's model and Feynman's solution of it, from the band masses, the Born charges and the vibrations at Γ", "program": "dft", "known_error": "In our tests on six simple semiconductors and halides, the electrons' coupling lay within 20% of the value that follows from measurements in five (listed by Devreese, arXiv:cond-mat/0004497) and was half of it in CuCl (whose measured phonon we took from memory), and holes, edges of d or f bands and compounds of Pb, Bi or Po weren't tested."}, "notes": ["Masses are in electron masses, at the polar phonons' energy from each band edge, and α is the Fröhlich coupling. The model leaves out short-range forces, which can trap a carrier whatever its α.", "Here k is in the reciprocal vectors of the cell that is given.", "The remaining notes are on the crystal's structure and ground state.", "r²SCAN puts Cu's and Ag's filled d levels too high, so such a compound's gap is typically 1 to 2 eV too narrow, and can close."], "values": {"electron_frohlich_coupling": 3.98, "electron_polaron_binding_meV": 178, "electron_polaron_mass_m_e": 1.4, "hole_frohlich_coupling": null, "hole_polaron_binding_meV": null, "hole_polaron_mass_m_e": null, "mean_longitudinal_polar_phonon_meV": 42}, "structure": {"cell": {"a": 5.159, "c": 10.248}, "sites": [["Ag", "2b", 0, 0, 0], ["Zn", "2c", "1/3", "2/3", 0.25], ["Al", "2d", "2/3", "1/3", 0.25], ["F", "12i", 0.0313, 0.3894, 0.6501]], "relaxed_in": "r²SCAN", "starting_structure": "a calculated one from the Alexandria database"}, "ground_state": {"method": "r²SCAN", "program": "dft", "energy_above_hull_meV_per_atom": 32, "magnetic_order": "none"}, "notes_on_the_results": {"notes": ["ε∞ is 2.22 and ε₀ is 5.93, and 1/ε∞ − 1/ε₀, as a mean over directions, is 0.282. The longitudinal polar modes that screen most lie between 13 and 81 meV. One mean stands for them only roughly.", "Electrons, at Γ: the conductivity mass is 0.54, and α uses ⟨√m⟩² = 0.54. Summed over the polar modes, α is 3.98, and with a mean phonon of 42 meV the length √(ħ/2mω) is 12.9 Å. The polaron is bound by 178 meV, and its mass is 1.4.", "Holes, at Γ: the conductivity mass is 5.1, and α uses ⟨√m⟩² = 6.0, over 2 bands. Summed over the polar modes, α is 13.13, and with a mean phonon of 43 meV the length √(ħ/2mω) is 3.9 Å. The polaron is bound by 902 meV, and its mass is 5800. With the band's anisotropy, the coupling is taken to add to the polaron's mass as α = 16.27 would in a round band. The bands' mixing, which is left out, would make the polaron heavier. By direction and band, the masses run from about 2.0 to 24 or more, so one mass stands for them only roughly. The polaron's binding and mass are unsure, since so strongly coupled a carrier may well trap itself and hop, which a large polaron's model doesn't describe. None of these numbers for the holes counts as a value, since in r²SCAN another valley at a point near k = (0.38, −0.19, 0.39), or a flat stretch of the band, lies within 0.05 eV of their edge, and the model leaves that out."]}, "run_times": {"this_property": ["r²SCAN DFPT Γ-point phonons, permittivity and Born charges with their ground state (18 atoms, 48 k-points, further k-points of its own for the field's response): 45 s on 16 vCPUs (AMD EPYC).", "r²SCAN single point with band energies (18 atoms, 48 k-points, bands at 56 k-points): 6 s on 16 vCPUs (AMD EPYC).", "r²SCAN single point with band energies, 2 runs (18 atoms, 48 k-points, bands at 30 k-points): 13 to 14 s each on 4 vCPUs (AMD EPYC).", "Together these used 15 vCPU-minutes."]}}